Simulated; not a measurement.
{"formula": "La2RhAu3Ge4", "space_group": "P-4m2", "property": "Mössbauer parameters", "of": {"nucleus": "197Au"}, "method": {"name": "r²SCAN", "program": "dft", "known_error": "Those of linear gold(I) were 11 to 38% too small, and those of square-planar gold(III) up to 1.9 mm/s off, most of all where the measured one is near zero."}, "notes": ["Spin–orbit coupling is left out, which can move the gradients at and beside Au. In our tests it moved some heavy elements' by next to nothing, and Bi's in Bi₂Se₃ by over half.", "The line was fitted to shifts from −1.47 to +2.45 mm/s, so one outside that range may be further off."], "values": {"sites": {"Au1": {"isomer_shift_mm_per_s": null, "quadrupole_splitting_mm_per_s": -0.37, "Vzz_1e21_V_per_m2": -3.48, "asymmetry": 0, "Vzz_axis": "along c"}, "Au2": {"isomer_shift_mm_per_s": null, "quadrupole_splitting_mm_per_s": -0.29, "Vzz_1e21_V_per_m2": -2.65, "asymmetry": 0.38, "Vzz_axis": "along c (towards a neighbouring Ge)"}}}, "structure": {"cell": {"a": 4.422, "c": 10.463}, "sites": [["La", "2g", 0, 0.5, 0.2437], ["Rh", "1a", 0, 0, 0], ["Au", "1b", 0.5, 0.5, 0], ["Au", "2g", 0, 0.5, 0.634], ["Ge", "1c", 0.5, 0.5, 0.5], ["Ge", "1d", 0, 0, 0.5], ["Ge", "2g", 0, 0.5, 0.8767]], "relaxed_in": "r²SCAN", "starting_structure": "a calculated one from the Alexandria database"}, "ground_state": {"method": "r²SCAN", "program": "dft", "energy_above_hull_meV_per_atom": 59, "magnetic_order": "none"}, "notes_on_the_results": {"notes": ["The parameters are for atoms at rest. Velocities are for the γ ray of 77.3 keV. The splitting has the sign of eQVzz, for the ground level's tabulated quadrupole moment Q of +547 mb (Stone, IAEA, INDC(NDS)-0833, 2021). A site's number counts its element's sites in the structure's order.", "At Au1 the isomer shift comes out as +2.51 mm/s.", "At Au2 the isomer shift comes out as +3.62 mm/s.", "By Löwdin's projections in the DFT code, Au1's d orbitals hold 9.54 electrons, and dxy + dx²−y² − (dxz + dyz)/2 − dz² is +0.01, with z along the axis of Vzz; Au2's d orbitals hold 9.51 electrons, and dxy + dx²−y² − (dxz + dyz)/2 − dz² is 0.00, with z along the axis of Vzz. These counts move charge from anions to cations, so they compare only between sites with like neighbours, and to about 0.03 electron. A positive imbalance makes Vzz more positive, but uneven p orbitals, which aren't counted, often outweigh it.", "The isomer shift is against a source in Pt, from the density at the nucleus by a straight line that is fitted to the measured shifts of 12 sites. It misses those by nearly a fifth of their range, so the shift isn't given as a value."]}, "run_times": {"this_property": ["r²SCAN single point with electric field gradients (10 atoms, 1,960 k-points): 3.5 min on 4 vCPUs (Intel Xeon).", "r²SCAN single point with electric field gradients on a coarser k-mesh as a check (10 atoms, 968 k-points): 51 s on 4 vCPUs (Intel Xeon).", "r²SCAN single point (10 atoms, 432 k-points): 45 s on 4 vCPUs (AMD EPYC).", "Together these used 20 vCPU-minutes."]}}